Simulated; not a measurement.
{"formula": "LiY(CN2)2", "space_group": "Pbcn", "property": "band gap under pressure", "method": {"name": "r²SCAN, from cells of slightly less and more volume with the shape and atoms relaxed, at 0 K", "program": "dft", "known_error": "In our tests of r²SCAN on nine mostly stiff crystals without moments, the gap's dE/d ln V was on average 1.0 eV from the measured one and its dE/dP 7 meV per GPa, though a soft crystal's error per GPa can be many times that."}, "notes": ["The remaining notes are on the crystal's structure and ground state.", "The gap in r²SCAN is typically 20 to 30% too narrow, by our tests."], "structure": {"cell": {"a": 9.826, "b": 7.037, "c": 6.069}, "sites": [["Li", "4c", 0, 0.0999, 0.25], ["Y", "4c", 0, 0.6398, 0.25], ["C", "8d", 0.2465, 0.1105, 0.5788], ["N", "8d", 0.1281, 0.3967, 0.0726], ["N", "8d", 0.1229, 0.1169, 0.5846]], "relaxed_in": "r²SCAN", "starting_structure": "a calculated one from the Materials Project"}, "values": {"gap_slope_with_pressure_meV_per_GPa": -184, "gap_slope_with_log_volume_eV": 5.61, "least_direct_gap_slope_with_log_volume_eV": 4.21, "hydrostatic_bulk_modulus_GPa": 30.5}, "ground_state": {"method": "r²SCAN", "program": "dft", "energy_above_hull_meV_per_atom": 15, "band_gap_eV": 4.03, "magnetic_order": "none"}, "notes_on_the_results": {"notes": ["With 2% less and more volume (steps of 0.02 in ln V), and the shape and atoms relaxed, the pressure changes by +0.69 and −0.53 GPa, which is a bulk modulus of 30.5 GPa. Each 1% of volume changes a by 0.05%, b by 0.73% and c by 0.22%.", "The r²SCAN gap changes by −114 meV when squeezed and by +111 meV when stretched, so dE/d ln V is 5.61 eV and dE/dP is −183.6 meV per GPa.", "The least direct gap changes by −87 meV when squeezed and by +81 meV when stretched, so its dE/d ln V is 4.21 eV and its dE/dP is −137.9 meV per GPa.", "The remaining notes are on the crystal's structure and ground state.", "An estimate puts this formula's other structure higher. It rests on a stored DFT result in the DFT code's r²SCAN+rVV10, shifted by a fit to the scale of the DFT code's r²SCAN. Only the shift depends on a structure that a learned potential relaxed."]}, "run_times": {"this_property": ["r²SCAN relaxation in a fixed cell, 8 runs (32 atoms, 90 k-points): from 10 s (1 step) to 25 s (6 steps) on 16 vCPUs (AMD EPYC), summing to 2.4 min.", "r²SCAN single point with band energies, 3 runs (32 atoms, 24 k-points): from 8 s (bands at 30 k-points) to 16 s (bands at 54 k-points) on 16 vCPUs (AMD EPYC), summing to 35 s.", "Together these used 48 vCPU-minutes."]}}